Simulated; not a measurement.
{"formula": "NaMnGe2O6", "space_group": "C2/c", "property": "surface energy and band edges", "of": {"face": "(1 1 0)", "termination": "O, with MnO at 0.38 Å beneath it as cut"}, "method": {"name": "r²SCAN+U (U = 1.7 eV on Mn) on a slab, with HSE06 for the band edges that are marked so", "program": "dft", "known_error": "Magnets with a gap are untested, and on ten faces of other crystals ionisation energies were on average 0.8 eV too low in r²SCAN and 0.4 eV off in HSE06, and up to 1.7 and 1.1 too low. No slab in those tests had a U."}, "notes": ["The slab was started in the crystal's magnetic order, and no other was tried at the face.", "The band edges are the crystal's own, and leave out the face's states in the gap.", "The moments are sizes, for each element's outermost atoms, however deep those lie. Each is within a sphere whose radius is about 0.4 of its atom's shortest bond, so a change in that bond at the face changes the value by that alone.", "The cut breaks 11.1 Mn–O (1.98 to 2.24 Å) and 5.5 Na–O (2.34 Å) bonds per nm², for the two new faces together.", "In the slab's middle, the orbitals that have a U started from the crystal's own filling. Near its faces they went on from a thinner slab's, which had started from that too. The free atoms were slightly shaken. The outer ions' other fillings weren't searched, and one may lie lower.", "The slab is bare and stoichiometric. A learned potential (PET-OMat) chose its cut and starting positions, from which r²SCAN+U relaxed it, with its middle held. A reconstruction may have been missed.", "The remaining notes are on the crystal's structure and ground state.", "In our tests on oxides, the gap in r²SCAN with a U missed measured ones by 0.5 eV on average, and was about as often too wide as too narrow.", "r²SCAN+U can choose the wrong magnetic order, or give one to a crystal that really has none."], "caution": "Some of these results are doubtful; see the notes after them.", "values": {"surface_energy_J_per_m2": 0.73, "ionisation_energy_eV": 6.13, "electron_affinity_eV": 4.95, "ionisation_energy_hse06_eV": 7.03, "electron_affinity_hse06_eV": 4.29, "gap_at_face_eV": 0.89, "empty_surface_states_below_conduction_bottom_eV": 0.29, "tensile_surface_stress_averaged_over_directions_N_per_m": 1.1, "outer_atoms_move_out_from_slab_middle_A": {"O": 0.04}, "moment_within_spheres_of_topmost_atoms_μB": {"Mn": 3.25}, "their_moment_within_spheres_in_the_crystal_μB": {"Mn": 3.36}}, "structure": {"cell": {"a": 9.854, "b": 8.716, "c": 5.597, "beta": 104.77}, "sites": [["Na", "4e", 0, 0.1967, 0.25], ["Mn", "4e", 0, 0.588, 0.25], ["Ge", "8f", 0.2083, 0.0932, 0.7564], ["O", "8f", 0.1092, 0.419, 0.1535], ["O", "8f", 0.1353, 0.0148, 0.9856], ["O", "8f", 0.1379, 0.2743, 0.6847]], "relaxed_in": "r²SCAN+U (U = 1.7 eV on Mn)", "starting_structure": "a calculated one from the Materials Project", "slab": {"atoms": 60, "thickness_A": 19.3, "surface_cell": {"a": 5.6, "b": 6.58, "gamma": 79.0}}}, "ground_state": {"method": "r²SCAN+U", "program": "dft", "energy_above_hull_meV_per_atom": 3, "magnetic_order": "ferromagnetic"}, "notes_on_the_results": {"notes": ["In HSE06 the crystal and the slab may have their open shells in different states, so its band edges are less sure."]}, "run_times": {"this_property": ["The learned potential PET-OMat, first guess at the structure, which DFT may not use (20 atoms): 9 s on 4 vCPUs (Intel Xeon).", "The learned potential PET-OMat, screening and relaxations of candidate slabs, 4 runs: from 1.7 min (at most 96 atoms, 1 face) to 10 min (at most 96 atoms, 13 faces) on 16 vCPUs (AMD EPYC), summing to 22 min.", "r²SCAN+U relaxation in a fixed cell, 11 runs (spin-polarised): from 21 s (20 atoms, 72 k-points, 5 steps) to 5.4 min (100 atoms, 12 k-points, cell with vacuum, 7 steps) on 16 vCPUs (AMD EPYC), summing to 17 min.", "r²SCAN+U single point, 5 runs (20 atoms, spin-polarised): from 23 s (4×4×4 k-mesh) to 2.0 min (160 k-points) on 4 vCPUs, summing to 4.5 min.", "r²SCAN+U single point, 11 runs (spin-polarised): from 27 s (40 atoms, 9 k-points, cell with vacuum) to 18 min (100 atoms, 70 k-points, cell with vacuum) on 16 vCPUs (AMD EPYC), summing to 36 min.", "r²SCAN+U single point with band energies, 3 runs (spin-polarised, cell with vacuum): from 3.2 min (60 atoms, 30 k-points, bands at 29 k-points) to 6.2 min (100 atoms, 20 k-points, bands at 20 k-points) on 16 vCPUs (AMD EPYC), summing to 15 min.", "r²SCAN+U single point with band energies (20 atoms, 32 k-points, bands at 1 k-point, spin-polarised): 16 s on 4 vCPUs (AMD EPYC).", "HSE06 single point (20 atoms, 32 k-points, spin-polarised): 24 s on 16 vCPUs (AMD EPYC).", "HSE06 single point (40 atoms, 9 k-points, spin-polarised, cell with vacuum): 35 min on 16 vCPUs (AMD EPYC).", "HSE06 single point, unfinished (60 atoms, 9 k-points, spin-polarised, cell with vacuum): 10 h on 16 vCPUs (AMD EPYC).", "Together these used 194 vCPU-hours.", "These runs were for 4 cuts of its faces together."]}}